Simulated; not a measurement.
{"formula": "Rb2ZrCl4F2", "space_group": "C2/m", "property": "refractive index and optical absorption", "method": {"name": "r²SCAN+rVV10 by independent particles, moved to HSE06's gap, without excitons, local fields, phonons or spin–orbit coupling", "program": "dft", "known_error": "In our tests on 54 crystals with direct gaps over 1.2 eV, it missed the refractive index measured below the gap by 3% on average, while Abbe numbers were about a quarter too high, and absorption near the edge was often only half the measured."}, "notes": ["The onsets rest on HSE06's gap, which is too narrow in such halides, and leave out excitons, which lower a real edge and so take back part of that error. In our tests on five, that gap lay from 1.5 eV under the measured edge of absorption to 0.3 above it.", "The remaining notes are on the crystal's structure and ground state.", "The gap of a halide in r²SCAN+rVV10 is typically 25 to 35% too narrow, by our tests."], "values": {"refractive_index_at_long_wavelengths": 1.69, "electronic_permittivity": 2.87, "refractive_index_at_589_nm": 1.72, "refractive_index_at_589_nm_by_polarisation": {"at 49° from c": 1.65, "at 38° from a": 1.75, "along b": 1.76}, "birefringence_at_long_wavelengths": 0.101, "birefringence_at_589_nm": 0.116, "abbe_number": 37, "onset_of_direct_absorption_at_1_per_μm_eV": 5.31, "onset_above_band_gap_eV": 0.22, "onset_of_direct_absorption_at_10_per_μm_eV": 5.39, "direct_absorption_at_589_nm_per_μm": 0, "efficiency_of_an_ideal_solar_cell_0.5_μm_thick_by_direct_absorption_percent": 0.0}, "structure": {"cell": {"a": 11.298, "b": 7.149, "c": 5.587, "beta": 100.84}, "sites": [["Rb", "4i", 0.3326, 0, 0.6758], ["Zr", "2a", 0, 0, 0], ["Cl", "8j", 0.0998, 0.2497, 0.7976], ["F", "4i", 0.1395, 0, 0.2735]], "relaxed_in": "r²SCAN+rVV10", "starting_structure": "a calculated one, made by putting other elements into a structure from the Materials Project or the Crystallography Open Database and relaxing it with the learned potential PET-OMat"}, "ground_state": {"method": "r²SCAN+rVV10", "program": "dft", "energy_above_hull_meV_per_atom": 24, "magnetic_order": "none"}, "notes_on_the_results": {"notes": ["Every transition is moved up by 0.92 eV, which makes the least direct gap 5.14 eV, as in HSE06. The band gap in HSE06 is 5.09 eV, and without phonons nothing is absorbed between the two.", "The transition across r²SCAN+rVV10's least direct gap, at Γ, is forbidden or nearly so: its Kane energy 2|p|²/m is under 0.01 eV. The first transition at that point whose mean Kane energy is 1 eV or more lies 0.25 eV higher.", "Some polarisation reaches 1 per μm at 5.22 eV, and at 6.26 eV all of them do, a spread of 1.03 eV. The first polarisation lies along b and the last at 49° from a, 90° apart. In between, the strongest absorption falls back to 1.6 per μm, at 5.32 eV.", "Up to 12 eV, the mean ε₂, smoothed by 0.1 eV, has 6 peaks, of which the lowest in energy and the most prominent are 2.2 at 5.9 eV, 2.9 at 8.3 eV, 4.1 at 8.8 eV and 3.6 at 10.4 eV."]}, "run_times": {"this_property": ["HSE06 single point with band energies (9 atoms, 36 k-points, bands at 5 k-points): 10 s on 16 vCPUs (Intel Xeon).", "r²SCAN+rVV10 single point with independent-particle optics (9 atoms, 72 k-points, 82 bands, k·p interpolation between the k-points): 41 s on 4 vCPUs (Intel Xeon).", "r²SCAN+rVV10 single point with independent-particle optics (9 atoms, 72 k-points, 1 k-point for the optics, 26 empty bands): 20 s on 4 vCPUs (Intel Xeon).", "Together these used 6.7 vCPU-minutes."]}}